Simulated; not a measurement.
{"formula": "CaSnO3", "space_group": "R-3", "property": "Raman spectrum", "method": {"name": "harmonic modes at Γ, from force constants, Born charges and Raman tensors by perturbation theory in r²SCAN, with Placzek's formula for a powder's areas at 532 nm and 300 K, off resonance", "program": "The DFT code, with our own scripts for the modes, their symmetries and their areas", "known_error": "In our tests on 40 insulators, half of 110 measured Raman lines were met within 1.4%, and nine in ten within 7%; the line of largest area was the one that is measured strongest in 8 of 10 crystals (whose spectra we took from memory), and no efficiency was set against a measured one."}, "notes": ["Strongest means of largest area. Widths aren't calculated, and a narrow line may stand taller.", "Only a few kinds of bond are examined in naming a mode's motion, so it may also stretch others.", "The values leave out spin–orbit coupling.", "The remaining notes are on the crystal's structure and ground state.", "A real form can lie above another if it is made at high pressure or temperature. DFT can also misrank two forms, as r²SCAN puts rutile above anatase, and hcp Co above bcc.", "The gap in r²SCAN is typically 20 to 30% too narrow, by our tests."], "values": {"lines_allowed_by_symmetry": 10, "strongest_line_cm-1": 624, "strongest_line_percent_of_area": 56, "strongest_line_efficiency_1e-9_per_cm_per_sr": 140, "total_efficiency_1e-9_per_cm_per_sr": 250, "lines": [{"frequency_cm-1": 158, "symmetry": "Ag", "area_percent_of_strongest": 13, "kinetic_energy_and_motion": "Sn 87%"}, {"frequency_cm-1": 223, "symmetry": "Ag", "area_percent_of_strongest": 4, "kinetic_energy_and_motion": "Ca 86%"}, {"frequency_cm-1": 235, "symmetry": "Eg", "area_percent_of_strongest": 9, "kinetic_energy_and_motion": "Ca 45%, O 32%, Sn 23%"}, {"frequency_cm-1": 243, "symmetry": "Eg", "area_percent_of_strongest": 11, "kinetic_energy_and_motion": "O 49%, Sn 42%"}, {"frequency_cm-1": 290, "symmetry": "Eg", "area_percent_of_strongest": 11, "kinetic_energy_and_motion": "Ca 42%, Sn 32%, O 26%"}, {"frequency_cm-1": 324, "symmetry": "Ag", "area_percent_of_strongest": 9, "kinetic_energy_and_motion": "O 96%"}, {"frequency_cm-1": 418, "symmetry": "Eg", "area_percent_of_strongest": 14, "kinetic_energy_and_motion": "O 97%; stretches Sn–O"}, {"frequency_cm-1": 533, "symmetry": "Ag", "area_percent_of_strongest": "<1", "kinetic_energy_and_motion": "O 97%; stretches Sn–O"}, {"frequency_cm-1": 593, "symmetry": "Eg", "area_percent_of_strongest": 5, "kinetic_energy_and_motion": "O 97%; stretches Sn–O"}, {"frequency_cm-1": 624, "symmetry": "Ag", "area_percent_of_strongest": 100, "kinetic_energy_and_motion": "O 100%; stretches Sn–O"}], "optical_modes_by_where_symmetry_allows_them": {"Raman": "5Ag + 5Eg", "infrared": "4Au + 4Eu"}, "mean_electronic_permittivity": 3.58}, "structure": {"cell": {"a": 5.502, "c": 15.3}, "sites": [["Ca", "6c", 0, 0, 0.1376], ["Sn", "6c", 0, 0, 0.3456], ["O", "18f", 0.0195, 0.3885, 0.924]], "relaxed_in": "r²SCAN", "starting_structure": "a measured one from the Crystallography Open Database"}, "ground_state": {"method": "r²SCAN", "program": "dft", "energy_above_hull_meV_per_atom": 13, "magnetic_order": "none"}, "notes_on_the_results": {"notes": ["In the vibration at 624 cm⁻¹, with the largest move of an atom taken as 0.1 Å, the first-order changes of length include +0.04 to +0.08 Å for Sn–O (2.06 to 2.12 Å long, and changing most at 2.06) and −0.07 Å for Ca–O (2.29 to 2.46 Å long).", "A separate calculation of its harmonic spectrum, by frozen waves, found no imaginary mode at its own wavevectors.", "The remaining notes are on the crystal's structure and ground state.", "The crystal lies 13 meV per atom above another structure of this formula, a measured one (COD 9015404) in space group Pnma."]}, "run_times": {"this_property": ["r²SCAN DFPT Γ-point phonons, permittivity and Born charges with their ground state (10 atoms, 4×4×4 k-mesh, further k-points of its own for the field's response): 13 s on 16 vCPUs (AMD EPYC).", "r²SCAN DFPT Raman tensors and χ⁽²⁾ with their ground state (10 atoms, 3×3×3 k-mesh, 4×4×4 k-mesh for the density and further k-points of its own for the field's response): 34 s on 16 vCPUs (AMD EPYC).", "Together these used 13 vCPU-minutes."]}}